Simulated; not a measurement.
{"title": "First ligand exchange, on hydroxylated hexagonal La₂O₃(0001), with 10.0 OH per nm²: ZrCl₄ binds at O–H and loses Cl as HCl", "sort": "first ligand exchange", "process": "Steps of this sort occur in a precursor's half-cycle of atomic layer deposition. These molecules and this surface are one of many combinations that were calculated for comparison, and need not be a working process.", "equation": "O–H* + ZrCl₄ → O–ZrCl₃* + HCl", "notation": "A star marks what is bound to the surface.", "surface": "hydroxylated hexagonal La₂O₃(0001), with 10.0 OH per nm²", "molecules": ["ZrCl₄, zirconium tetrachloride", "HCl, hydrogen chloride"], "series": [{"series": "on several surfaces: ZrCl₄ binds at X–H and loses Cl as HCl", "what_changes": "the surface", "here": "hydroxylated hexagonal La₂O₃(0001), with 10.0 OH per nm²"}, {"series": "on hydroxylated hexagonal La₂O₃(0001), with 10.0 OH per nm²: MCl₄ binds at O–H and loses Cl as HCl", "what_changes": "the central atom M", "here": "Zr"}, {"series": "on hydroxylated hexagonal La₂O₃(0001), with 10.0 OH per nm²: ZrL₄ binds at O–H and loses L as HL", "what_changes": "the ligand L", "here": "Cl"}, {"series": "on hydroxylated hexagonal La₂O₃(0001), with 10.0 OH per nm²: ZrCl₄ loses one Cl after another, the first as it arrives from the gas", "what_changes": "the number of ligands already lost", "here": 0}], "method": {"slab": "The slab was cut from the bulk crystal, with 2 layers of five planes, of which the lowest is held. Water was split on it, at places that were sought with the learned potential PET-MAD and ranked in r²SCAN+rVV10. Its top layer is an oxyhydroxide, with one OH in twelve buried. Its back is bare and relaxed. The cell has r²SCAN+rVV10's own lattice constants. The ending has many forms. This is the lowest that a search found in this cell, and an adsorbate may bring about a lower one. For this record DFT relaxed all but the 45 held atoms of the slab's 108 (La₃₆H₁₂O₆₀), in a periodic cell of 11.79 by 11.79 Å at 120° (1.20 nm²) that is 27.5 Å high.", "dft": "Plane-wave PAW DFT in our DFT code, with a cutoff of 540 eV (around which the plane waves fade out), the Γ point alone, Gaussian smearing of 0.01 eV and a dipole correction. Each gas is one molecule in a box, at the same cutoff. Structures were converged on r²SCAN+rVV10's own forces, to 0.03 eV/Å unless a doubt says otherwise, by our optimiser, in which a learned potential only chooses the next point. Each energy is then a single point with a search for lower electronic states, magnetic ones included. The values in HSE06-D3(BJ), rev-vdW-DF2, RPBE and ωB97M-V are such single points on r²SCAN+rVV10's structures, and not those methods' own minima or saddles. RPBE has no dispersion term, so can put a state that dispersion binds, as it does a large adsorbed molecule, far too high.", "search": "Paths were searched with the potential PET-MAD (PET-MAD-S 1.6, learned from r²SCAN without spin), with D3(BJ) added. From 32 choices of reacting atoms it relaxed 212 poses with the bonds half made, tried to climb from 33 of them to saddles, and drove the bonds from 20 other starts, and found 8 paths, repeats included. The choices were of these sorts: at an OH bonded to two La, with that group's own hydrogen; at an OH bonded to three La, with that group's own hydrogen; at an OH bonded to three La, with the proton of a neighbour, an OH bonded to two La; at an OH bonded to two La, with the proton of a neighbour, an OH bonded to three La; at an OH bonded to three La, with that group's own hydrogen, from a start that also touches an OH bonded to three La. A second learned potential made 149 further searches for saddles and relaxed 200 poses of the adsorbed gas. The path that is given began as the second potential's proposal. 5 of the lowest paths were then tried in DFT. The record gives one that runs downhill from the gas if there is one, and otherwise the lowest, preferring those without side reactions. Each saddle has a negative curvature in DFT, and was followed down on both sides. A lower path, or another reaction altogether, may exist. Any barrier between the gas and the path's start wasn't searched for in DFT.", "zero_point_terms": "They are harmonic, from the vibrations of 12 atoms at and around the reacting bonds, with all the others held. Each is for r²SCAN+rVV10's own states, and needn't suit a method whose value is between others.", "warnings": "The optimiser's points go through the program's interface for dynamics, which can warn of a trajectory's energy whenever the search jumps to an unrelated structure. A real change of electronic state at a given structure shows against its single point, and is then listed as a doubt."}, "known_errors": ["This sort of step missed our check against measurements. Against 4 measured apparent activation energies, of silanes with silica's OH and of water with Al–CH₃, with zero-point terms added, r²SCAN+rVV10 was off by 0.27 eV on average (31% of their mean size), and too low in 2. On the same structures the error was 0.26 eV (30%) in HSE06-D3(BJ), 0.28 eV (33%) in rev-vdW-DF2, 0.48 eV (56%) in RPBE. Of 5 differences over 0.3 eV between those cases, r²SCAN+rVV10 had the right sign in 3, and was off by 0.45 eV (55%) on average. One reference was measured in supercritical CO₂, and one is our slope through two measured rates. No barrier of a metal precursor, or on a nitride, was checked. As a rough test of energies, one molecule's ligand exchanges in r²SCAN+rVV10 released this share of a whole cycle's measured heat, which includes the film's condensation: 72% for Al₂O₃.", "In 97 random steps of this kind, searched with one potential, a second search with twice the tries found a path more than 0.1 eV lower, or one with no barrier, in 16, where barriers averaged 0.9 eV. Three slower ones hadn't ended, and neither search can find a mechanism that wasn't among its routes.", "On our structures, mostly of non-metals, VASP's single points repeated 133 of r²SCAN+rVV10's barriers to 0.008 eV on average (1% of their mean size), and 159 reaction energies to 0.012 eV (1%). A finer k-mesh moved such values by under 0.01 eV on average (under 1%), and by 0.17 eV at most.", "Energies are electronic ones, extrapolated to no smearing, with no zero-point, thermal or entropy terms and no spin–orbit coupling. They hold for this slab and coverage, and the slab's size wasn't varied for this case."], "doubts": ["Some of these results are doubtful; see the notes after them."], "reacting_bonds": {"site_and_mechanism": "at an OH bonded to two La, with that group's own hydrogen", "bonds_to_form": ["H104–Cl111", "Zr109–O101"], "bonds_to_break": ["O101–H104"], "bonds_free_to_break_or_stay": ["Zr109–Cl111"]}, "outcome": "Two saddles were found on the path. The path's largest rise is from intermediate 2 to the products apart.", "values": [{"quantity": "barrier", "definition": "The energy of saddle 2 less that of intermediate 2. It's the path's largest rise from a minimum to a later saddle.", "eV": {"r²SCAN+rVV10": 0.92, "HSE06-D3(BJ)": 0.99, "rev-vdW-DF2": 0.85, "RPBE": 0.84, "ωB97M-V": 0.9}, "agreement": "The slab's 4 methods with dispersion span 0.14 eV, or 15% of r²SCAN+rVV10's value.", "zero_point_term_to_add_eV": {"r²SCAN+rVV10": -0.12}}, {"quantity": "saddle's energy from the gas", "definition": "The energy of saddle 2 less that of the reactants apart. It's negative where the saddle lies below the gas's level. In rev-vdW-DF2 and RPBE, another of the path's saddles or minima gives a larger value, which is the one given.", "eV": {"r²SCAN+rVV10": -3.07, "HSE06-D3(BJ)": -3.46, "rev-vdW-DF2": -2.67, "RPBE": -1.12, "ωB97M-V": -3.25}, "agreement": "The slab's 4 methods with dispersion agree on the sign, and span 0.79 eV, or 26% of r²SCAN+rVV10's value. RPBE, without dispersion, has the same sign as r²SCAN+rVV10.", "zero_point_term_to_add_eV": {"r²SCAN+rVV10": -0.05}}, {"quantity": "reverse barrier, out of an earlier well", "definition": "The energy of saddle 1 less that of intermediate 2. It's the largest such rise on the way back from the path's end. Intermediate 2 comes before the step's own change is complete, and from the path's end back to it the largest rise is only 0.14 eV in r²SCAN+rVV10.", "eV": {"r²SCAN+rVV10": 0.88, "HSE06-D3(BJ)": 0.96, "rev-vdW-DF2": 0.87, "RPBE": 0.94, "ωB97M-V": 0.9}, "agreement": "The slab's 4 methods with dispersion span 0.09 eV, or 10% of r²SCAN+rVV10's value.", "zero_point_term_to_add_eV": {"r²SCAN+rVV10": -0.01}}, {"quantity": "largest rise", "definition": "Each method's own largest rise from one state to a later one, between the reactants and the products, among the states that it calculated. In r²SCAN+rVV10 it's from intermediate 2 to the products apart.", "eV": {"r²SCAN+rVV10": 1.46, "HSE06-D3(BJ)": 1.56, "rev-vdW-DF2": 1.3, "RPBE": 0.84, "ωB97M-V": 1.4}, "agreement": "The slab's 4 methods with dispersion span 0.26 eV, or 18% of r²SCAN+rVV10's value.", "zero_point_term_to_add_eV": {"r²SCAN+rVV10": -0.15}}, {"quantity": "adsorption energy", "definition": "The energy of the adsorbed complex less that of the reactants apart. It's negative where the gas binds. The value includes a change of the surface's own, in which La55–O82, O65–La77, La75–O91 and O91–H94 parted. Only places near the reacting sites were searched.", "eV": {"r²SCAN+rVV10": -3.68, "HSE06-D3(BJ)": -4.04, "rev-vdW-DF2": -3.22, "RPBE": -1.79, "ωB97M-V": -3.92}, "agreement": "The slab's 4 methods with dispersion agree on the sign, and span 0.82 eV, or 22% of r²SCAN+rVV10's value. RPBE, without dispersion, has the same sign as r²SCAN+rVV10.", "zero_point_term_to_add_eV": {"r²SCAN+rVV10": 0.06}}, {"quantity": "reaction energy", "definition": "The energy of the products apart less that of the reactants apart. It's negative where the step releases energy. The surface after was relaxed from this path's end, and may not be in its lowest form.", "eV": {"r²SCAN+rVV10": -2.54, "HSE06-D3(BJ)": -2.89, "rev-vdW-DF2": -2.24, "RPBE": -1.23, "ωB97M-V": -2.75}, "agreement": "The slab's 4 methods with dispersion agree on the sign, and span 0.65 eV, or 26% of r²SCAN+rVV10's value. RPBE, without dispersion, has the same sign as r²SCAN+rVV10.", "zero_point_term_to_add_eV": {"r²SCAN+rVV10": -0.08}}, {"quantity": "reaction energy to the lowest product found", "definition": "The same equation's energy, to the lowest product of a separate search over sites and conformers, which a learned potential proposed and DFT relaxed. No path to that product was calculated. This case's series take this value. Its route or site, before it relaxed: at an OH bonded to three La, with that group's own hydrogen, from a start that also touches an OH bonded to three La. In it O86 is bonded to Zr109, La77, La81 and La74; O93 is bonded to H96, Zr109, La74 and La78; Zr109 is bonded to O86, O93, O100, Cl112, Cl111 and Cl113.", "eV": {"r²SCAN+rVV10": -2.73, "HSE06-D3(BJ)": -3.08, "rev-vdW-DF2": -2.41, "RPBE": -1.28, "ωB97M-V": -2.88}, "agreement": "The slab's 4 methods with dispersion agree on the sign, and span 0.67 eV, or 25% of r²SCAN+rVV10's value. RPBE, without dispersion, has the same sign as r²SCAN+rVV10."}, {"quantity": "reaction energy before anything leaves", "definition": "The energy of the path's end less that of the reactants apart.", "eV": {"r²SCAN+rVV10": -3.21, "HSE06-D3(BJ)": -3.6, "rev-vdW-DF2": -2.85, "RPBE": -1.44, "ωB97M-V": -3.3}, "agreement": "The slab's 4 methods with dispersion agree on the sign, and span 0.75 eV, or 23% of r²SCAN+rVV10's value. RPBE, without dispersion, has the same sign as r²SCAN+rVV10.", "zero_point_term_to_add_eV": {"r²SCAN+rVV10": -0.04}}, {"quantity": "desorption energy of what leaves", "definition": "The energy of the products apart less that of the path's end. It includes the surface's relaxation afterwards, and no barrier to it was searched for.", "eV": {"r²SCAN+rVV10": 0.67, "HSE06-D3(BJ)": 0.71, "rev-vdW-DF2": 0.61, "RPBE": 0.2, "ωB97M-V": 0.55}, "agreement": "The slab's 4 methods with dispersion agree on the sign, and span 0.16 eV, or 24% of r²SCAN+rVV10's value. RPBE, without dispersion, has the same sign as r²SCAN+rVV10.", "zero_point_term_to_add_eV": {"r²SCAN+rVV10": -0.04}}], "rate_constants": {"about": "log₁₀ of rates in s⁻¹ over one saddle at one site, by harmonic transition-state theory. Each takes its method's energies, and r²SCAN+rVV10's quantum vibrations of the atoms that the zero-point terms cover, with those under 50 cm⁻¹ raised to that. The spread is that of the methods with dispersion. It isn't the whole error, since tunnelling, other paths, anharmonic motion and the other atoms' entropy are left out. None is given where a barrier is too low for the theory, or from a molecule that the method binds by under 3kT. They haven't been checked against measurements, and aren't rates of growth or etching.", "tables": [{"of": "From intermediate 2 over saddle 2. The products lie above this saddle, so the whole step can be far slower.", "rates": [{"celsius": 100, "log10_per_second": {"r²SCAN+rVV10": 2.2, "HSE06-D3(BJ)": 1.2, "rev-vdW-DF2": 3.1, "RPBE": 3.3, "ωB97M-V": 2.5}, "spread_in_decades": 1.9}, {"celsius": 200, "log10_per_second": {"r²SCAN+rVV10": 4.6, "HSE06-D3(BJ)": 3.8, "rev-vdW-DF2": 5.4, "RPBE": 5.5, "ωB97M-V": 4.9}, "spread_in_decades": 1.6}, {"celsius": 300, "log10_per_second": {"r²SCAN+rVV10": 6.2, "HSE06-D3(BJ)": 5.6, "rev-vdW-DF2": 6.8, "RPBE": 6.9, "ωB97M-V": 6.4}, "spread_in_decades": 1.2}, {"celsius": 400, "log10_per_second": {"r²SCAN+rVV10": 7.3, "HSE06-D3(BJ)": 6.8, "rev-vdW-DF2": 7.8, "RPBE": 8.0, "ωB97M-V": 7.5}, "spread_in_decades": 1.0}]}, {"of": "Backwards from intermediate 2 over saddle 1.", "rates": [{"celsius": 100, "log10_per_second": {"r²SCAN+rVV10": 0.3, "HSE06-D3(BJ)": -0.8, "rev-vdW-DF2": 0.4, "RPBE": -0.5, "ωB97M-V": 0.0}, "spread_in_decades": 1.2}, {"celsius": 200, "log10_per_second": {"r²SCAN+rVV10": 2.8, "HSE06-D3(BJ)": 1.9, "rev-vdW-DF2": 2.9, "RPBE": 2.1, "ωB97M-V": 2.5}, "spread_in_decades": 1.0}, {"celsius": 300, "log10_per_second": {"r²SCAN+rVV10": 4.4, "HSE06-D3(BJ)": 3.7, "rev-vdW-DF2": 4.5, "RPBE": 3.9, "ωB97M-V": 4.2}, "spread_in_decades": 0.8}, {"celsius": 400, "log10_per_second": {"r²SCAN+rVV10": 5.6, "HSE06-D3(BJ)": 4.9, "rev-vdW-DF2": 5.6, "RPBE": 5.1, "ωB97M-V": 5.4}, "spread_in_decades": 0.7}]}]}, "notes": ["Where two minima follow each other on the path, the saddle between them wasn't located. They can differ in conformation or in bonding."], "states": {"about": "All of these are r²SCAN+rVV10's, unless a key names another method. An atom's number is its place in the cell, and a bonded neighbour is any atom within about 1.3 times the sum of the covalent radii, which at a saddle can be a mere contact. Energies count from the surface before the step, with any arriving gas far away. An imaginary wavenumber is from DFT's curvature along a direction that the optimiser's model gave, so its size is a lower limit. Stiff vibrations are the harmonic ones above 1300 cm⁻¹, of the atoms around the reacting bonds alone. A slab's gap and edges are those of the whole thin slab at its k-points, surface states and underside included, so they aren't the material's own. Where a molecule has no bound empty level, its LUMO is a state of its box. The dipole is the whole cell's, and is positive where its positive end is on top.", "in_order": [{"state": "the surface before the step", "is": "a minimum", "lengths_Å": {"O101–H104": 0.96}, "stiff_vibrations_per_cm": [3827, 3845], "bonded_neighbours_Å": {"O101": "H104 0.96, La80 2.48, La78 2.50", "H104": "O101 0.96"}, "bader_charges_e": {"O101": -1.28, "H104": 0.53}, "gap_eV": {"r²SCAN+rVV10": 3.76, "HSE06-D3(BJ)": 4.39}, "band_edges_from_the_vacuum_eV": {"r²SCAN+rVV10": {"highest_filled": -4.61, "lowest_empty": -0.85}, "HSE06-D3(BJ)": {"highest_filled": -5.22, "lowest_empty": -0.83}}, "dipole_e_Å": 0.69}, {"state": "the arriving gas", "is": "a molecule of ZrCl₄", "lengths_Å": {"Zr109–Cl111": 2.32}, "bonded_neighbours_Å": {"Zr109": "Cl111 2.32, Cl110 2.32, Cl113 2.32, Cl112 2.32", "Cl111": "Zr109 2.32"}, "bader_charges_e": {"Zr109": 2.35, "Cl111": -0.59}, "homo_lumo_gap_eV": {"r²SCAN+rVV10": 5.3, "HSE06-D3(BJ)": 6.2}}, {"state": "the adsorbed complex", "is": "a minimum off the path, the lowest that was found with the gas whole, which may lie at another site", "energy_eV": -3.68, "lengths_Å": {"Zr109–Cl111": 2.49, "Zr109–O91": 1.83, "Zr109–La79": 3.91}, "stiff_vibrations_per_cm": [3701, 3752], "bonded_neighbours_Å": {"La79": "O83 2.33, O64 2.40, O100 2.42, O87 2.44, O91 2.48, O70 2.66, O68 3.04, H106 2.66", "O91": "Zr109 1.83, La79 2.48, La76 2.50", "Zr109": "O91 1.83, Cl110 2.44, Cl113 2.46, Cl111 2.49, Cl112 2.55", "Cl111": "Zr109 2.49"}, "bader_charges_e": {"La79": 2.14, "O91": -1.22, "Zr109": 2.43, "Cl111": -0.72, "sum over the atoms from the gas": -0.43}, "gap_eV": {"r²SCAN+rVV10": 3.65, "HSE06-D3(BJ)": 4.67}, "dipole_e_Å": -0.55, "other_bonds_since_the_reactants": "La75–Cl112, O82–H94 and O91–Zr109 formed, and La55–O82, O65–La77, La75–O91 and O91–H94 parted"}, {"state": "the path's start", "is": "a minimum", "energy_eV": -3.26, "lengths_Å": {"H104–Cl111": 2.25, "Zr109–O101": 2.2, "O101–H104": 0.97, "Zr109–Cl111": 2.65}, "other_bonds_since_the_reactants": "O88–Zr109 and O93–Zr109 formed"}, {"state": "saddle 1", "is": "a saddle", "energy_eV": -3.12, "lengths_Å": {"H104–Cl111": 1.87, "Zr109–O101": 2.1, "O101–H104": 1.0, "Zr109–Cl111": 2.93}, "angles_deg": {"O101–H104–Cl111": 146, "Zr109–Cl111–H104": 55, "H104–O101–Zr109": 95, "Cl111–Zr109–O101": 64}, "imaginary_wavenumber_per_cm": 60, "stiff_vibrations_per_cm": [3034, 3818], "bonded_neighbours_Å": {"O101": "H104 1.00, Zr109 2.10, La80 2.48, La78 2.51", "H104": "O101 1.00", "Zr109": "O101 2.10, O93 2.21, O88 2.23, Cl113 2.43, Cl110 2.46, Cl112 2.58, Cl111 2.93", "Cl111": "Zr109 2.93"}, "bader_charges_e": {"O101": -1.32, "H104": 0.59, "Zr109": 2.55, "Cl111": -0.73}, "gap_eV": {"r²SCAN+rVV10": 3.94, "HSE06-D3(BJ)": 4.98}, "dipole_e_Å": -1.11, "other_bonds_since_the_reactants": "O88–Zr109 and O93–Zr109 formed, and La76–O88 parted"}, {"state": "intermediate 1", "is": "a minimum", "energy_eV": -3.99, "lengths_Å": {"H104–Cl111": 2.09, "Zr109–O101": 2.11, "O101–H104": 0.99, "Zr109–Cl111": 4.42}, "other_bonds_since_the_reactants": "La75–Cl111, O88–Zr109 and O93–Zr109 formed, and La76–O88 parted"}, {"state": "intermediate 2", "is": "a minimum", "energy_eV": -3.99, "lengths_Å": {"H104–Cl111": 2.14, "Zr109–O101": 2.12, "O101–H104": 0.99, "Zr109–Cl111": 4.49}, "stiff_vibrations_per_cm": [3275, 3698], "bonded_neighbours_Å": {"O101": "H104 0.99, Zr109 2.12, La80 2.55, La78 2.67", "H104": "O101 0.99", "Zr109": "O101 2.12, O93 2.16, O88 2.18, Cl110 2.42, Cl113 2.42, Cl112 2.48", "Cl111": "La75 2.98"}, "bader_charges_e": {"O101": -1.33, "H104": 0.6, "Zr109": 2.58, "Cl111": -0.76}, "gap_eV": {"r²SCAN+rVV10": 3.74, "HSE06-D3(BJ)": 4.78}, "dipole_e_Å": -0.96, "other_bonds_since_the_reactants": "La75–Cl111, O88–Zr109 and O93–Zr109 formed, and La80–O88 parted"}, {"state": "saddle 2", "is": "a saddle", "energy_eV": -3.07, "lengths_Å": {"H104–Cl111": 1.31, "Zr109–O101": 1.92, "O101–H104": 2.21, "Zr109–Cl111": 4.25}, "angles_deg": {"O101–H104–Cl111": 142, "Zr109–Cl111–H104": 9, "H104–O101–Zr109": 91, "Cl111–Zr109–O101": 50}, "imaginary_wavenumber_per_cm": 307, "stiff_vibrations_per_cm": [2623, 3827], "bonded_neighbours_Å": {"O101": "Zr109 1.92, La80 2.43, La78 2.55", "H104": "Cl111 1.31", "Zr109": "O101 1.92, O93 2.18, O88 2.21, Cl113 2.47, Cl110 2.47, Cl112 2.62", "Cl111": "H104 1.31, La75 3.38"}, "bader_charges_e": {"O101": -1.27, "H104": 0.37, "Zr109": 2.54, "Cl111": -0.38}, "gap_eV": {"r²SCAN+rVV10": 4.13, "HSE06-D3(BJ)": 5.09}, "dipole_e_Å": -0.85, "other_bonds_since_the_reactants": "La75–Cl111, O88–Zr109 and O93–Zr109 formed"}, {"state": "the path's end", "is": "a minimum", "energy_eV": -3.21, "lengths_Å": {"H104–Cl111": 1.37, "Zr109–O101": 1.9, "O101–H104": 2.95, "Zr109–Cl111": 4.27}, "stiff_vibrations_per_cm": [1896, 3799], "bonded_neighbours_Å": {"O101": "Zr109 1.90, La80 2.40, La78 2.52", "H104": "Cl111 1.37", "Zr109": "O101 1.90, O93 2.18, O88 2.18, Cl113 2.47, Cl110 2.54, Cl112 2.60", "Cl111": "H104 1.37, La75 3.45"}, "bader_charges_e": {"O101": -1.25, "H104": 0.4, "Zr109": 2.55, "Cl111": -0.48}, "gap_eV": {"r²SCAN+rVV10": 4.13, "HSE06-D3(BJ)": 5.14}, "dipole_e_Å": -0.82, "other_bonds_since_the_reactants": "La75–Cl111, O88–Zr109 and O93–Zr109 formed, and La80–O88 parted"}, {"state": "the surface after the step", "is": "a minimum", "lengths_Å": {"Zr109–O101": 1.9}, "stiff_vibrations_per_cm": [3828], "bonded_neighbours_Å": {"O101": "Zr109 1.90, La80 2.40, La78 2.47", "Zr109": "O101 1.90, O93 2.18, O88 2.24, Cl113 2.47, Cl110 2.48, Cl112 2.60"}, "bader_charges_e": {"O101": -1.26, "Zr109": 2.54}, "gap_eV": {"r²SCAN+rVV10": 4.17, "HSE06-D3(BJ)": 5.12}, "band_edges_from_the_vacuum_eV": {"r²SCAN+rVV10": {"highest_filled": -6.84, "lowest_empty": -2.66}, "HSE06-D3(BJ)": {"highest_filled": -7.48, "lowest_empty": -2.36}}, "dipole_e_Å": -0.81, "other_bonds_since_the_reactants": "O88–Zr109 and O93–Zr109 formed"}, {"state": "the leaving gas", "is": "a molecule of HCl", "lengths_Å": {"H104–Cl111": 1.28}, "stiff_vibrations_per_cm": [2972], "bonded_neighbours_Å": {"H104": "Cl111 1.28", "Cl111": "H104 1.28"}, "bader_charges_e": {"H104": 0.29, "Cl111": -0.29}, "homo_lumo_gap_eV": {"r²SCAN+rVV10": 7.77, "HSE06-D3(BJ)": 8.29}}]}, "structures": {"about": "Positions in Å of the reacting groups and the atoms that hold them, with the vacuum along +z. The slab is periodic in its plane, so two bonded atoms may be printed a cell apart. The minima and saddles are r²SCAN+rVV10's.", "the path's start": "La75 -3.86 11.57 15.79; La78 0.00 10.99 15.71; La80 -2.14 8.00 15.85; O88 0.00 7.13 17.42; O93 1.23 9.72 17.48; O101 -1.24 9.72 17.48; H104 -2.04 9.91 17.99; Zr109 -0.01 8.69 18.98; Cl110 0.00 10.74 20.27; Cl111 -2.58 8.35 19.52; Cl112 2.57 8.35 19.52; Cl113 -0.01 6.59 20.32", "saddle 1": "La75 -3.82 11.58 15.83; La78 0.01 11.02 15.63; La80 -2.13 8.01 15.79; O88 -0.12 7.32 17.49; O93 1.24 9.80 17.40; O101 -1.31 9.76 17.34; H104 -2.05 10.11 17.93; Zr109 -0.16 9.03 18.94; Cl110 0.48 11.19 19.91; Cl111 -2.80 10.09 19.64; Cl112 2.17 8.09 19.53; Cl113 -1.05 7.26 20.35", "saddle 2": "La75 -3.81 11.64 15.89; La78 -0.01 10.97 15.75; La80 -2.19 8.06 15.76; O88 0.28 7.04 17.51; O93 1.36 9.76 17.47; O101 -1.30 9.57 17.45; H104 -2.44 10.64 19.01; Zr109 -0.12 8.82 18.76; Cl110 -0.11 10.89 20.11; Cl111 -3.60 11.20 19.24; Cl112 2.13 7.91 19.76; Cl113 -1.89 7.52 19.89", "the path's end": "La75 -3.80 11.63 15.90; La78 0.00 10.96 15.75; La80 -2.20 8.06 15.71; O88 0.31 7.02 17.54; O93 1.33 9.79 17.53; O101 -1.28 9.52 17.38; H104 -2.27 11.08 19.68; Zr109 -0.18 8.78 18.74; Cl110 -0.44 10.86 20.16; Cl111 -3.56 11.32 19.33; Cl112 2.04 8.03 19.85; Cl113 -1.96 7.46 19.82"}, "notes_on_the_results": {"doubts": ["The path's start lies 0.42 eV above the adsorbed complex. No path up to it was converged, so a higher saddle may lie there. Or a much easier way may start from that complex.", "By the adsorbed complex, O65–La77 and O91–H94 parted too. The equation doesn't show that, and the energies include it.", "The barrier counts from a well 0.31 eV below the whole adsorbed gas, in which a ligand has passed to the surface (La75–Cl111 formed). It isn't that of a direct exchange."]}, "run_times": ["search for the step's paths with the learned potential PET-MAD and D3(BJ) (113 atoms): 5,772 s on 16 vCPUs (AMD EPYC).", "first guesses at the step's saddles with the learned potential PET-MAD and D3(BJ) (113 atoms): 482 s on 16 vCPUs (AMD EPYC).", "searches for saddles and their ends with a learned potential, and not DFT, 3 runs (113 atoms): 33 to 390 s each on one shared H100.", "turning groups about their bonds, with no energies: 4 s on 4 vCPUs (AMD EPYC).", "relaxations with a learned potential, and not DFT, 2 runs (111 to 113 atoms): 30 to 52 s each on one shared H100.", "checks of the proposed structures with the learned potential PET-MAD and D3(BJ), 2 runs (113 atoms): 39 to 437 s each on 8 vCPUs (Intel Xeon).", "r²SCAN+rVV10 relaxation in our DFT code, with the learned potential PET-MAD choosing the steps, 12 runs (108 to 113 atoms): 40 to 422 s each on 16 vCPUs (AMD EPYC, Intel Xeon).", "r²SCAN+rVV10 single point in our DFT code, with a search for lower electronic states, 18 runs (108 to 113 atoms): 49 to 358 s each on 16 vCPUs (AMD EPYC, Intel Xeon, Intel Xeon Platinum 8488C).", "r²SCAN+rVV10 relaxation of a molecule in our DFT code, with the learned potential PET-MAD choosing the steps, 2 runs (2 to 5 atoms): 12 to 16 s each on 8 vCPUs (AMD EPYC, Intel Xeon).", "r²SCAN+rVV10 single point of a molecule in our DFT code, with a search for lower electronic states, 2 runs (2 to 5 atoms): 22 to 25 s each on 8 vCPUs (AMD EPYC, Intel Xeon).", "r²SCAN+rVV10 search for saddles and their ends in our DFT code, with the learned potential PET-MAD choosing the steps, 3 runs (113 atoms): 2,008 to 2,420 s each on 16 vCPUs (Intel Xeon).", "search for the lowest product with the learned potential PET-MAD and D3(BJ) (113 atoms): 396 s on 16 vCPUs (Intel Xeon).", "relaxations with the learned potential PET-MAD and D3(BJ) (111 atoms): 171 s on 16 vCPUs (AMD EPYC).", "rev-vdW-DF2 single point in our DFT code, with a search for lower electronic states, 2 runs (108 to 111 atoms): 72 to 82 s each on 16 vCPUs (AMD EPYC, Intel Xeon).", "RPBE single point in our DFT code, with a search for lower electronic states, 2 runs (108 to 111 atoms): 46 to 58 s each on 16 vCPUs (AMD EPYC).", "HSE06-D3(BJ) single point in our DFT code, with a search for lower electronic states (111 atoms): 232 s on 16 vCPUs (AMD EPYC).", "ωB97M-V single point in our DFT code, with a search for lower electronic states (111 atoms): 3,672 s on 16 vCPUs (Intel Xeon).", "rev-vdW-DF2 single point of a molecule in our DFT code, with a search for lower electronic states, 2 runs (2 to 5 atoms): 13 to 18 s each on 8 vCPUs (AMD EPYC).", "RPBE single point of a molecule in our DFT code, with a search for lower electronic states, 2 runs (2 to 5 atoms): 5 to 8 s each on 8 vCPUs (AMD EPYC).", "HSE06-D3(BJ) single point of a molecule in our DFT code, with a search for lower electronic states, 2 runs (2 to 5 atoms): 11 to 18 s each on 8 vCPUs (AMD EPYC).", "ωB97M-V single point of a molecule in our DFT code, with a search for lower electronic states, 2 runs (2 to 5 atoms): 43 to 99 s each on 8 vCPUs (AMD EPYC).", "HSE06-D3(BJ) single point in our DFT code, with a search for lower electronic states (108 atoms): 16 s on one H200.", "ωB97M-V single point in our DFT code, with a search for lower electronic states (108 atoms): 27 s on one H200.", "rev-vdW-DF2 single points on 6 structures in our DFT code, with a search for lower electronic states (113 atoms): 670 s on 16 vCPUs (AMD EPYC).", "RPBE single points on 6 structures in our DFT code, with a search for lower electronic states (113 atoms): 683 s on 16 vCPUs (Intel Xeon).", "HSE06-D3(BJ) single points on 6 structures in our DFT code, with a search for lower electronic states (113 atoms): 1,892 s on 16 vCPUs (AMD EPYC).", "ωB97M-V single points on 6 structures in our DFT code, with a search for lower electronic states (113 atoms): 15,062 s on 16 vCPUs (Intel Xeon).", "r²SCAN+rVV10 force constants by finite differences in our DFT code, 7 runs (108 to 113 atoms): 510 to 1,352 s each on 16 vCPUs (AMD EPYC, Intel Xeon).", "r²SCAN+rVV10 force constants by finite differences in our DFT code, 2 runs (2 to 5 atoms): 26 to 84 s each on 8 vCPUs (AMD EPYC)."]}